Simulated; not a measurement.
{"series": "The intrinsic stacking fault on (1 1 1) in fcc Co, by biaxial strain", "what_changes": "the biaxial strain", "about": "These values are gathered from the members' own records, and the series may have further members that aren't given here. A pair of members is compared in the methods that have both. The methods disagree on it if two put it in opposite orders, each by more than any stated margin, and it's otherwise too close to tell if one is within that margin. Signs are counted likewise. A percentage is null where the mean size is within the margin. Agreement between methods doesn't show that they're right.", "quantities": [{"quantity": "the fault's energy, in mJ/m²", "methods_and_checks": [{"for": ["−2% of biaxial strain", "+2% of biaxial strain"], "about": "The strain lies in the fault's plane, and the crystal is free along the normal. Against measured intrinsic faults in eight fcc metals, three of them from compilations, the median error was 7% (11 mJ/m²) in r²SCAN, 9% in PBEsol and 21% in RPBE. Other stackings weren't checked, nor any hcp metal but Co. The effect of strain or of carriers hasn't been checked against measurements."}, {"for": ["none"], "about": "Against measured intrinsic faults in eight fcc metals, three of them from compilations, the median error was 7% (11 mJ/m²) in r²SCAN, 9% in PBEsol and 21% in RPBE. Other stackings weren't checked, nor any hcp metal but Co."}], "members": [{"member": "−2% of biaxial strain"}, {"member": "none"}, {"member": "+2% of biaxial strain"}]}]}